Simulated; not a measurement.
{"formula": "Nb2WRh", "space_group": "P4/mmm", "property": "orbital make-up of the electronic states", "method": {"name": "r²SCAN, with Löwdin's projections of the states", "program": "our DFT code", "known_error": "In our tests on 61 crystals, our DFT code and VASP agreed within 0.05 eV on a centre and 1 point on a share nine times in ten, but another choice of orbitals often changes a share by 10 to 60% of itself, and typically moves a centre by 0.1 eV, or by 0.3 for an early metal's d and 0.7 for a metal's p."}, "notes": ["Our DFT code projects the states on free atoms' orbitals, made orthogonal by Löwdin's method, and our own script averages over energy, so counts and shares are approximate.", "A shell's centre is the mean energy of the middle 80% of its filled states, over all its element's atoms, and its marks are the means around their 10% and 90% points. Its count includes its share of the bonds, so a formally empty shell has one too.", "Energies are from the Fermi level, and states are counted down to −12 eV, or −17 for Nb 4d and W 5d. A shell may have gaps between its marks, so its centre is a mean and needn't be a level. Weight in a distant band can pull a mark far out, and the centre too.", "Densities of states are of both spins, and are converged to about 5%, except beside narrow peaks and in dips. Those at the Fermi level are averaged over about 0.1 eV, so beside a steep edge they take in its tail.", "The rest of the states lies in shells that aren't named, such as most elements' outer s, or in no orbital, as between the atoms. Most metals' empty p shells aren't projected on, so their neighbours' counts and shares take in part of that weight.", "These states are calculated without spin–orbit coupling, which would split W 5d."], "structure": {"cell": {"a": 3.223, "c": 6.323}, "sites": [["Nb", "2g", 0, 0, 0.246], ["W", "1c", 0.5, 0.5, 0], ["Rh", "1d", 0.5, 0.5, 0.5]], "relaxed_in": "r²SCAN", "starting_structure": "a calculated one from the Alexandria database"}, "values": {"filled_shells": {"Nb 4d": {"electrons_per_atom": 4.1, "centre_eV": -2.9, "lower_mark_eV": -4.9, "upper_mark_eV": -0.8}, "W 5d": {"electrons_per_atom": 5.0, "centre_eV": -2.55, "lower_mark_eV": -4.6, "upper_mark_eV": -0.9}, "Rh 4d": {"electrons_per_atom": 8.2, "centre_eV": -3.37, "lower_mark_eV": -4.8, "upper_mark_eV": -1.3}}, "states_at_the_fermi_level_per_eV_per_atom": 0.82, "mean_states_per_eV_per_atom_in_ranges_from_the_fermi_level": {"−1.5 to 0 eV": 0.68, "−0.3 to 0 eV": 0.71, "0 to 0.3 eV": 0.84, "0 to 1.5 eV": 0.95}, "shares_at_the_fermi_level_percent": {"Nb 4d": 53, "Rh 4d": 24, "W 5d": 10, "the rest": 14}, "states_at_the_fermi_level_per_eV_per_atom_of_its_element": {"Nb 4d": 0.86, "W 5d": 0.31, "Rh 4d": 0.79}}, "ground_state": {"method": "r²SCAN", "program": "our DFT code", "energy_above_hull_meV_per_atom": 62, "magnetic_order": "none"}, "notes_on_the_results": {"notes": ["Within 1.5 eV of the Fermi level the density of states, per eV and atom and averaged over about 0.1 eV, is highest (1.18) at +1.05 eV. Within 1.5 eV of the Fermi level it is lowest (0.37) at −0.35 eV."]}, "run_times": {"this_property": ["Our DFT code, r²SCAN single point with density of states (4 atoms, 726 k-points, 4,400-point k-mesh for the density of states): 21 s on 4 vCPUs (AMD EPYC)."]}}